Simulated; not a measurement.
{"formula": "YPt5Al2", "space_group": "I4/mmm", "property": "surface energy and work function", "of": {"face": "(0 0 1)", "terminations": ["2 Pt, with 2 Al at 1.59 Å beneath it as cut", "YPt, with 2 Pt at 2.18 Å beneath it as cut"]}, "method": {"name": "r²SCAN on a slab", "program": "dft", "known_error": "In our r²SCAN tests, work functions were 0.2 eV too low on average and up to 0.7 (37 faces of 16 crystals), and five elements' mean surface energies within 21% of measurement; compounds' are untested."}, "notes": ["The surface stress is rough: in our test on one face of a metal, it went from 0.8 to 1.9 N/m with the mesh and the thickness.", "The cut breaks 23.9 Pt–Pt (2.99 Å) and 23.9 Y–Pt (2.99 Å) bonds per nm², for the two new faces together.", "The slab's two sides differ, so its energy and stress are their means, and any pair of numbers is in the order of the terminations.", "The slab is bare and stoichiometric. A learned potential (PET-OMat) chose its cut and starting positions, from which r²SCAN relaxed it, with its middle held. A reconstruction may have been missed, and no other thickness was tried.", "The values leave out spin–orbit coupling."], "values": {"mean_surface_energy_J_per_m2": 1.66, "work_function_eV": [5.42, 4.06], "mean_tensile_surface_stress_averaged_over_directions_N_per_m": 3.5, "outer_atoms_move_out_from_slab_middle_A": [{"Pt": -0.03}, {"Y": 0.16, "Pt": -0.13}]}, "structure": {"cell": {"a": 4.092, "c": 15.086}, "sites": [["Y", "2a", 0, 0, 0], ["Pt", "2b", 0, 0, 0.5], ["Pt", "8g", 0, 0.5, 0.1443], ["Al", "4e", 0, 0, 0.2522]], "relaxed_in": "r²SCAN", "starting_structure": "a calculated one from the Materials Cloud three-dimensional crystals database, as copied in the data set Massive Atomic Diversity", "slab": {"atoms": 16, "thickness_A": 15.1, "surface_cell": {"a": 4.09, "b": 4.09, "gamma": 90.0}}}, "ground_state": {"method": "r²SCAN", "program": "dft", "energy_above_hull_meV_per_atom": 0, "magnetic_order": "none"}, "run_times": {"this_property": ["The learned potential PET-OMat, first guess at the structure, which DFT may not use (8 atoms): 9 s on 4 vCPUs (Intel Xeon).", "The learned potential PET-OMat, screening and relaxations of candidate slabs, 4 runs (at most 112 atoms): from 30 s (1 face) to 4.0 min (14 faces) on 16 vCPUs (AMD EPYC), summing to 5.9 min.", "r²SCAN relaxation in a fixed cell, 7 runs (cell with vacuum): from 16 s (16 atoms, 81 k-points, 4 steps) to 1.9 min (32 atoms, 36 k-points, 4 steps) on 16 vCPUs (AMD EPYC), summing to 9.7 min.", "r²SCAN single point, 4 runs: from 38 s (16 atoms, 196 k-points, cell with vacuum) to 2.0 min (8 atoms, 1,764 k-points) on 4 vCPUs (AMD EPYC), summing to 5.3 min.", "r²SCAN single point, 8 runs: from 49 s (16 atoms, 833 k-points) to 2.3 min (64 atoms, 42 k-points, cell with vacuum) on 16 vCPUs (AMD EPYC), summing to 13 min.", "Together these used 8.1 vCPU-hours.", "These runs were for 7 cuts of its faces together."]}}